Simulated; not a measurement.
{"material": "amorphous Si₅₅Ge₁₉Nb₁₅Ga₁₁ oxide", "family": "optical oxide films and glasses", "design": {"base": "Si", "second": "Ge", "second_percent": 19, "third": "Nb", "third_percent": 15, "fourth": "Ga", "fourth_percent": 11}, "nominal_atomic_percent": {"Ga": 3.64, "Ge": 6.29, "Nb": 4.97, "O": 66.89, "Si": 18.21}, "method": "One cell of this glass, which learned potentials quenched from the melt and DFT then relaxed. One cell's values scatter about the glass's. Springs kept the hot anions from pairing. So fast a quench leaves more disorder than a real glass has, and the composition may really crystallise or unmix. VASP then calculated the cells in r²SCAN+rVV10 at one k-point, without spin. A cell counts as relaxed if no force is over 0.15 eV/Å. A learned potential proposes how the ions follow a strain or a field, and directions in which it slides are pinned. That can leave one cell's modulus a fifth too high. The moduli are Voigt's averages, an upper bound. Neighbours are counted within 1.32 times the cation's usual distance to its three nearest anions, and their means are over the cations. The mean bond length averages each kind of bond's median. The formation energy is from the elements' crystals and molecules, whose runs had their own cutoff and k-meshes, with no correction. The electrons' responses are plain r²SCAN's. The spectrum is of independent electrons on a finer mesh, with the empty bands raised by HSE06's shift. Tauc's line is fitted where α is 30,000 to 200,000 per cm, and no gap is given where it ends well below the cells' lowest transitions. The index is at 633 nm, from ε∞ in a finite field, with that spectrum's dispersion.", "check_against_measurements": {"summary": "Against measurements on dense films and bulk glasses of oxides and oxynitrides, this method's mean error, and its root-mean-square error in a change, were: density 1% low and 5% (45 cases); Young's modulus 18% low and 21% (29 cases); index 1% high and 3% (34 cases); dielectric constant κ 3% low and 37% (76 cases); Tauc gap 13% low and 23% (31 cases, and 1 with no value). Over amorphous materials of all sorts, they were 1% high and 2% for 50 bond lengths, and 1% high and 13% for 53 coordination numbers. No formation energy or thermal conductivity was compared.", "properties": {"density": {"bar": "met", "least_change_taken_as_resolved": "12%"}, "Young's modulus": {"bar": "missed, with an error in a change of 21% (23% among films), against a bar of 11% and 64% for predicting no change", "least_change_taken_as_resolved": "26%"}, "refractive index": {"bar": "missed, with an error in a change of 4.1% among films, against a bar of 3.5% and 19% for predicting no change", "least_change_taken_as_resolved": "7%"}, "dielectric constant κ": {"bar": "missed, with an error in a change of 37% (45% among films), against a bar of 15% and 90% for predicting no change", "least_change_taken_as_resolved": "57%"}, "Tauc gap": {"bar": "missed, with an error in a change of 23%, against a bar of 9% and 39% for predicting no change", "least_change_taken_as_resolved": "26%"}, "mean bond length": {"bar": "missed, with an error in a change of 2.7% among films, against a bar of 2% and 22% for predicting no change", "least_change_taken_as_resolved": "4%"}, "mean coordination number": {"bar": "missed, with an error in a change of 13% (15% among films), against a bar of 10% and 69% for predicting no change", "least_change_taken_as_resolved": "17%"}}}, "atoms_in_the_cell": {"Ga": 4, "Ge": 6, "Nb": 4, "O": 64, "Si": 18}, "density_g_per_cm3": 3.108, "youngs_modulus_gpa": 59.266, "mean_coordination": 4.188, "mean_bond_length_angstrom": 1.724, "formation_energy_ev_per_atom": -2.588, "bulk_modulus_gpa": 37.209, "shear_modulus_gpa": 24.003, "failures": [], "structure_from_the_learned_potential": {"cubic_cell_side_angstrom": 11.191, "positions_angstrom": {"Ga": [[0.746, 7.319, 4.046], [10.902, 4.453, 2.584], [10.444, 8.722, 2.019], [4.903, 5.697, 7.836]], "Ge": [[7.601, 1.457, 3.658], [3.629, 7.554, 5.501], [1.753, 10.386, 2.207], [10.052, 1.931, 5.501], [4.445, 9.173, 2.93], [0.232, 9.511, 7.591]], "Nb": [[9.046, 8.447, 5.596], [3.728, 2.22, 8.19], [6.928, 0.99, 9.922], [4.915, 0.134, 5.621]], "O": [[10.643, 6.152, 9.231], [5.958, 10.461, 6.902], [10.286, 10.018, 8.84], [8.418, 7.393, 9.457], [9.533, 11.05, 0.048], [1.931, 1.275, 4.984], [3.496, 0.232, 7.281], [10.317, 8.218, 3.848], [6.672, 5.625, 8.277], [2.119, 0.849, 1.942], [5.572, 1.512, 8.748], [0.427, 5.238, 1.104], [8.465, 2.283, 4.912], [1.805, 9.295, 8.375], [0.032, 1.162, 9.575], [0.274, 10.062, 1.399], [4.274, 10.525, 4.068], [10.895, 3.623, 8.658], [10.662, 0.603, 4.546], [1.933, 7.287, 5.354], [7.772, 6.944, 1.939], [6.784, 10.316, 9.433], [8.632, 1.027, 9.156], [8.624, 0.521, 2.591], [6.333, 8.142, 8.034], [3.188, 9.47, 1.767], [6.977, 0.092, 0.543], [0.452, 2.821, 2.774], [1.802, 2.23, 7.871], [1.812, 5.072, 9.129], [1.999, 6.963, 10.951], [8.576, 9.313, 1.728], [10.524, 7.519, 0.246], [3.858, 6.703, 8.953], [8.871, 5.513, 0.02], [10.408, 1.545, 7.16], [9.121, 4.708, 2.543], [10.782, 3.481, 5.339], [6.693, 2.49, 2.639], [3.434, 2.388, 10.01], [6.425, 0.623, 4.658], [0.487, 5.401, 6.866], [4.239, 2.053, 5.719], [4.34, 9.61, 8.861], [7.676, 8.426, 4.136], [8.739, 10.04, 6.144], [3.679, 9.155, 6.329], [3.734, 4.938, 10.857], [4.259, 7.734, 3.863], [0.881, 10.686, 6.475], [0.957, 7.581, 2.183], [7.063, 2.548, 11.062], [0.436, 5.453, 4.12], [8.31, 7.126, 6.764], [1.426, 10.075, 3.934], [5.994, 9.012, 2.145], [4.269, 3.888, 7.845], [10.77, 8.267, 6.596], [4.777, 2.938, 0.996], [2.189, 3.213, 0.897], [3.1, 2.836, 3.327], [6.74, 4.699, 1.321], [4.569, 6.305, 6.16], [2.217, 3.898, 5.526]], "Si": [[0.363, 5.076, 8.453], [7.415, 8.361, 2.576], [2.867, 5.983, 9.958], [9.562, 6.646, 10.312], [7.471, 7.006, 8.157], [0.233, 2.146, 8.293], [0.924, 0.027, 4.974], [3.546, 3.406, 0.091], [3.195, 9.847, 7.751], [9.947, 0.17, 9.695], [5.875, 9.625, 8.336], [0.785, 6.739, 0.788], [8.16, 5.434, 1.483], [2.899, 2.564, 4.899], [1.916, 2.412, 2.257], [6.353, 3.143, 1.205], [8.388, 10.923, 1.192], [0.74, 4.577, 5.504]]}}, "structure_relaxed_by_dft": {"cubic_cell_side_angstrom": 11.18, "positions_angstrom": {"Ga": [[0.747, 7.347, 4.063], [10.892, 4.451, 2.596], [10.42, 8.724, 2.01], [4.918, 5.686, 7.835]], "Ge": [[7.574, 1.451, 3.659], [3.65, 7.535, 5.493], [1.745, 10.382, 2.191], [10.047, 1.921, 5.49], [4.432, 9.168, 2.914], [0.234, 9.487, 7.576]], "Nb": [[9.026, 8.45, 5.588], [3.733, 2.214, 8.171], [6.936, 0.992, 9.907], [4.888, 0.118, 5.634]], "O": [[10.626, 6.145, 9.232], [5.959, 10.443, 6.898], [10.282, 9.997, 8.832], [8.417, 7.411, 9.454], [9.503, 11.042, 0.038], [1.936, 1.262, 4.969], [3.486, 0.218, 7.286], [10.286, 8.215, 3.845], [6.69, 5.612, 8.297], [2.139, 0.854, 1.942], [5.561, 1.5, 8.742], [0.426, 5.252, 1.114], [8.448, 2.256, 4.922], [1.807, 9.258, 8.365], [0.046, 1.147, 9.564], [0.256, 10.077, 1.389], [4.253, 10.508, 4.066], [10.875, 3.611, 8.661], [10.653, 0.587, 4.53], [1.953, 7.261, 5.362], [7.775, 6.938, 1.968], [6.817, 10.3, 9.429], [8.634, 1.033, 9.122], [8.597, 0.505, 2.593], [6.328, 8.128, 8.024], [3.182, 9.465, 1.74], [6.943, 0.1, 0.542], [0.455, 2.814, 2.783], [1.803, 2.236, 7.847], [1.806, 5.074, 9.114], [1.999, 6.961, 10.935], [8.555, 9.306, 1.715], [10.515, 7.529, 0.248], [3.853, 6.713, 8.93], [8.856, 5.525, 0.032], [10.418, 1.532, 7.146], [9.103, 4.687, 2.545], [10.762, 3.478, 5.317], [6.683, 2.488, 2.629], [3.402, 2.374, 9.99], [6.387, 0.632, 4.66], [0.46, 5.395, 6.864], [4.215, 2.052, 5.755], [4.352, 9.603, 8.868], [7.651, 8.462, 4.14], [8.731, 10.035, 6.173], [3.693, 9.14, 6.328], [3.736, 4.929, 10.825], [4.266, 7.724, 3.849], [0.895, 10.667, 6.47], [0.959, 7.604, 2.187], [7.088, 2.548, 11.049], [0.426, 5.469, 4.12], [8.319, 7.119, 6.764], [1.423, 10.042, 3.924], [5.986, 9.014, 2.13], [4.279, 3.888, 7.85], [10.776, 8.251, 6.555], [4.778, 2.918, 0.964], [2.19, 3.226, 0.903], [3.107, 2.839, 3.333], [6.719, 4.702, 1.314], [4.607, 6.29, 6.147], [2.202, 3.897, 5.525]], "Si": [[0.351, 5.067, 8.449], [7.402, 8.364, 2.574], [2.867, 5.983, 9.939], [9.551, 6.653, 10.311], [7.477, 7.002, 8.155], [0.241, 2.138, 8.284], [0.926, 0.014, 4.965], [3.539, 3.395, 0.075], [3.201, 9.818, 7.757], [9.935, 0.168, 9.676], [5.888, 9.617, 8.337], [0.791, 6.751, 0.795], [8.142, 5.43, 1.495], [2.892, 2.564, 4.905], [1.922, 2.417, 2.261], [6.35, 3.141, 1.193], [8.358, 10.914, 1.181], [0.726, 4.583, 5.496]]}}, "run_times": ["melt and quench on the learned potential PET-MAD-S 1.6 (with VASP's single points, to correct its pressure), 6 runs (96 to 103 atoms): 5,568 to 6,860 s each on 4 vCPUs (AMD EPYC).", "r²SCAN+rVV10 relaxation in VASP, 6 runs (96 to 103 atoms): 470 to 1,512 s each on 16 vCPUs (AMD EPYC, Intel Xeon).", "r²SCAN response to a field in VASP, 4 runs (97 to 103 atoms): 1,507 to 3,662 s each on 16 vCPUs (AMD EPYC, Intel Xeon).", "r²SCAN response to a field in VASP (again, by damped steps, as the Born charges had missed their sum rule), 3 runs (97 to 99 atoms): 2,637 to 4,235 s each on 16 vCPUs (AMD EPYC).", "r²SCAN+rVV10 force constants in VASP, 4 runs (97 to 103 atoms): 986 to 1,638 s each on 16 vCPUs (AMD EPYC).", "r²SCAN+rVV10 elastic constants in VASP, 6 runs (96 to 103 atoms): 1,641 to 2,510 s each on 16 vCPUs (AMD EPYC, Intel Xeon).", "HSE06 levels in VASP, 4 runs (97 to 103 atoms): 176 to 375 s each on 16 vCPUs (AMD EPYC, Intel Xeon).", "r²SCAN optical spectrum in VASP, 4 runs (97 to 103 atoms): 704 to 1,586 s each on 16 vCPUs (AMD EPYC, Intel Xeon)."]}